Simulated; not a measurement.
{"formula": "GeSbTe3", "space_group": "R-3", "property": "one free layer's structure and bands, and the energy to peel it off the crystal", "method": {"name": "r²SCAN+rVV10, with HSE06 for the gap that is marked so", "program": "dft", "known_error": "In our tests its exfoliation energies lay within the wide scatter of measurements for three crystals and 35% under the one measurement for a fourth, the gaps of 11 monolayers were on average a fifth narrower than tunnelling spectra give on a substrate (which itself narrows them), and the ionisation energies of three dichalcogenides were within 0.15 eV of the usual values on a substrate, so that with the narrow gaps their affinities came out 0.4 to 0.6 eV too large, while wide-gap BN's ionisation energy was 1.5 eV too small. Those tests were all without HSE06."}, "notes": ["The layer's other figures leave out spin–orbit coupling.", "The shortest contact between the crystal's layers is Te–Te.", "The layer was relaxed with about 14 Å of vacuum between its images, keeping its symmetry, and wasn't tested for distortions or unstable vibrations. Its cell is converged to about 0.3% by its stress, with any steps made between relaxations in fixed cells.", "The space group and the ground state are the bulk crystal's, as are the sizes of the errors in the later notes, though their warnings about the method hold for the layer too.", "The remaining notes are on the crystal's structure and ground state.", "The ground state's two gaps alone don't show whether spin–orbit coupling has inverted the bands.", "Without spin–orbit coupling, a narrow gap in r²SCAN+rVV10 of a compound of Sb, Te, Hg or Tl can be too wide as well as too narrow.", "With spin–orbit coupling a gap in r²SCAN+rVV10 is usually too narrow, unless the bands are inverted, so it needn't be nearer the real one than the gap without."], "caution": "Some of these results are doubtful; see the notes after them.", "structure": {"free_layer": {"layer_group_in_its_standard_setting": "p-31m", "cell": {"a": 7.238, "b": 7.238, "gamma": 120.0}, "columns": ["element", "x", "y", "height_Å"], "atoms": [["Ge", 0.0, 0.0, -1.199], ["Ge", 0.0, 0.0, 1.199], ["Sb", 0.3333, 0.6667, 0.0], ["Sb", 0.6667, 0.3333, 0.0], ["Te", 0.0, 0.3406, -1.982], ["Te", 0.3406, 0.0, -1.982], ["Te", 0.6594, 0.6594, -1.982], ["Te", 0.0, 0.6594, 1.982], ["Te", 0.3406, 0.3406, 1.982], ["Te", 0.6594, 0.0, 1.982]], "relaxed_in": "r²SCAN+rVV10"}, "bulk_crystal": {"cell": {"a": 7.269, "c": 21.449}, "sites": [["Ge", "6c", 0, 0, 0.056], ["Sb", "6c", 0, 0, 0.3337], ["Te", "18f", 0.0024, 0.3421, 0.9079]], "relaxed_in": "r²SCAN+rVV10", "starting_structure": "a guess, made by putting other elements into another crystal's structure, and relaxing or resizing it with learned potentials"}}, "values": {"exfoliation_energy_meV_per_Å2": 17.9, "exfoliation_energy_meV_per_atom": 82, "layer_band_gap_eV": 0.98, "layer_gap_is_direct": false, "layer_least_direct_gap_eV": 1.4, "layer_valence_top_at": "a point 0.5 of the way from Γ to M", "layer_conduction_bottom_at": "Γ", "layer_band_gap_hse06_eV": 1.24, "layer_band_gap_with_spin_orbit_eV": 0.85, "layer_ionisation_energy_eV": 5.08, "layer_electron_affinity_eV": 4.1, "layer_magnetic_order": "none", "layer_thickness_between_outermost_nuclei_Å": 3.96, "layer_strain_when_freed_percent": -0.4, "layer_spacing_in_the_crystal_Å": 7.15, "shortest_contact_between_layers_Å": 4.01}, "ground_state": {"method": "r²SCAN+rVV10", "program": "dft", "energy_above_hull_meV_per_atom": 0, "magnetic_order": "none"}, "notes_on_the_results": {"notes": ["Where the edges lie is less sure than the gap, since other valleys may come close.", "In HSE06, by the DFT code, at the same positions and without spin–orbit coupling, the layer's gap is 1.24 eV, indirect by 0.46 eV. The crystal's gap in HSE06 is 0.54 eV.", "In the DFT code's r²SCAN+rVV10, the layer's gap is 0.85 eV with spin–orbit coupling and 0.98 eV without.", "The remaining notes are on the crystal's structure and ground state.", "An estimate puts this formula's other structure higher. It rests on a stored DFT result in the DFT code's r²SCAN+D4, shifted by a fit to the scale of the DFT code's r²SCAN+rVV10. Only the shift depends on a structure that a learned potential relaxed."]}, "run_times": {"this_property": ["r²SCAN+rVV10 single point, 6 runs (10 atoms): from 16 s (150 k-points) to 42 s (16 k-points, cell with vacuum) on 4 vCPUs, summing to 3.0 min.", "r²SCAN+rVV10 single point, 3 runs (10 atoms, 150 k-points): 12 to 24 s each on 16 vCPUs, summing to 54 s.", "r²SCAN+rVV10 relaxation in a fixed cell, 3 runs (10 atoms, 25 k-points, cell with vacuum): from 18 s (3 steps) to 1.8 min (5 steps) on 16 vCPUs, summing to 2.4 min.", "r²SCAN+rVV10 single point with band energies, 4 runs (10 atoms, 16 k-points, cell with vacuum): from 11 s (bands at 39 k-points) to 15 s (bands at 59 k-points) on 16 vCPUs (AMD EPYC), summing to 51 s.", "r²SCAN+rVV10 single point with band energies, 2 runs (10 atoms, 16 k-points, bands at 12 k-points, cell with vacuum): 26 s each on 4 vCPUs.", "HSE06 single point with band energies (10 atoms, 12 k-points, bands at 6 k-points, cell with vacuum): 3.6 min on 32 vCPUs (Intel Xeon).", "HSE06 single point with band energies (10 atoms, 4×4×4 k-mesh, bands at 1 k-point): 70 s on 16 vCPUs (AMD EPYC).", "r²SCAN+rVV10+SOC single point with band energies, 2 runs (10 atoms, 32 k-points, cell with vacuum): 98 s (bands at 11 k-points) and 1.9 min (with a search for the band edges) on 16 vCPUs (AMD EPYC).", "Together these used 4.5 vCPU-hours."]}}